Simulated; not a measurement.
{"formula": "NbVMo2", "space_group": "Pmma", "property": "relaxed structure and formation energy", "method": {"name": "r²SCAN", "program": "dft", "known_error": "On alloys and other crystals with few anions or none in our tests, it missed measured formation enthalpies by 0.05 eV per atom and volumes by 1.5% on average. Its competing phases and elements may have used any of our builds. Put on one zero, their energies agreed within 0.13 meV per atom in nine of ten, but about one magnetic run in fifty ended in another state."}, "notes": ["A learned potential took the relaxation's first steps, and DFT finished it. No distortion of lower symmetry was looked for, except any that an order of spins or orbitals brings, so the crystal may be unstable against one.", "The hull is built from a list of measured and predicted phases of these elements, in the same method. Most of those were relaxed by a learned potential and then loosely by DFT, which in a few left the potential's cell as it was.", "In our tests the cohesive energies of 22 transition metals missed by 0.4 eV per atom on average, and a compound carries its elements' errors in proportion.", "The states at the Fermi level are averaged over about 0.1 eV.", "A label such as Mo1 counts that element's sites, in the structure's order.", "The formation energy is relative to bcc Nb, bcc V and bcc Mo.", "Our list of phases has no other structure of this formula, so none was compared."], "structure": {"cell": {"a": 4.464, "b": 3.151, "c": 8.823}, "sites": [["Nb", "2e", 0.25, 0, 0.1306], ["V", "2e", 0.25, 0, 0.6193], ["Mo", "2f", 0.25, 0.5, 0.3847], ["Mo", "2f", 0.25, 0.5, 0.8663]], "relaxed_in": "r²SCAN", "before_relaxation": {"source": "a calculated one from the Alexandria database", "space_group": "Pmma", "cell": {"a": 4.5, "b": 3.154, "c": 8.886}, "sites": [["Nb", "2e", 0.25, 0, 0.1303], ["V", "2e", 0.25, 0, 0.6195], ["Mo", "2f", 0.25, 0.5, 0.3847], ["Mo", "2f", 0.25, 0.5, 0.8663]]}}, "values": {"formation_energy_eV_per_atom": -0.103, "energy_above_hull_meV_per_atom": 27, "cohesive_energy_eV_per_atom": 5.69, "band_gap_eV": 0.0, "states_at_fermi_level_per_eV_per_atom": 0.62, "unenhanced_sommerfeld_coefficient_mJ_per_K2_per_mol_of_atoms": 1.46, "density_g_per_cm3": 8.98, "volume_Å3_per_atom": 15.51, "magnetic_order": "none", "dimensions_of_bonding": 3, "is_polar": false, "nearest_neighbours_Å": {"V–Mo": 2.6, "Nb–Mo": 2.73}, "neighbours": {"Nb": "8 Mo (4 at 2.73, 2 at 2.74 and 2 at 2.81 Å), 2 V at 3.14 Å and 4 Nb (2 at 3.15 and 2 at 3.21 Å)", "V": "8 Mo (2 at 2.60, 2 at 2.69 and 4 at 2.73 Å), 4 V (2 at 3.07 and 2 at 3.15 Å) and 2 Nb at 3.14 Å", "Mo1": "6 V (2 at 2.60 and 4 at 2.73 Å), 2 Nb at 2.74 Å and 6 Mo (2 at 3.02, 2 at 3.14 and 2 at 3.15 Å)", "Mo2": "2 V at 2.69 Å, 6 Nb (4 at 2.73 and 2 at 2.81 Å) and 6 Mo (2 at 3.14, 2 at 3.15 and 2 at 3.25 Å)"}, "lowest_mixture_of_other_formulas": [{"formula": "NbMo", "space_group": "Pm-3m", "share_of_atoms": 0.5, "formation_energy_eV_per_atom": -0.13, "structure_is_from": "OQMD"}, {"formula": "VMo", "space_group": "Pm-3m", "share_of_atoms": 0.5, "formation_energy_eV_per_atom": -0.13, "structure_is_from": "OQMD"}], "energy_above_that_mixture_meV_per_atom": 27}, "notes_on_the_results": {"notes": ["The relaxed crystal is itself among the listed phases, one from Alexandria.", "No lower state came from starting with parallel or opposed spins."]}, "run_times": {"relaxation_and_ground_state": ["The learned potential PET-OMat, first guess at the structure, which DFT may not use (8 atoms): 10 s on 4 vCPUs (Intel Xeon).", "r²SCAN single point, 9 runs (8 atoms): from 9 s (240 k-points, light settings) to 26 s (252 k-points, spin-polarised, light settings) on 4 vCPUs (AMD EPYC), summing to 2.4 min.", "r²SCAN single point, 4 runs (16 atoms, spin-polarised, light settings): from 11 s to 16 s (both of those: 120 k-points) on 16 vCPUs (AMD EPYC), summing to 53 s.", "r²SCAN relaxation, 2 runs (8 atoms, 5 steps): 7 s (288 k-points) and 14 s (704 k-points) on 16 vCPUs (AMD EPYC).", "r²SCAN single point with band energies (8 atoms, 378 k-points, bands at 318 k-points): 9 s on 16 vCPUs (AMD EPYC).", "Together these used 33 vCPU-minutes."]}}